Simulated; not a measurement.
{"formula": "Sc2Ni2Bi", "space_group": "P4/mbm", "property": "electric field gradients and quadrupole couplings", "method": {"name": "r²SCAN", "program": "our DFT code", "known_error": "In our tests on 74 crystals, 83 quadrupole couplings of various elements lay typically 10% from the measured ones, and within 25% four times in five, though small ones can be far off."}, "notes": ["The gradients are for atoms at rest. Vzz is the tensor's principal value of largest size. A coupling is the size of eQVzz/h, for the isotope's tabulated quadrupole moment Q (Stone, IAEA, INDC(NDS)-0833, 2021, and for Bi arXiv:2503.19488). The gradients are calculated with harder PAW data than usual, which can change the gradients at elements other than Bi by about a tenth.", "Spin–orbit coupling is left out, which can move the gradients at and beside Bi. In our tests it moved some heavy elements' by next to nothing, and Bi's in Bi₂Se₃ by over half.", "The gradient at Ni is less sure than the known error says. In our repeats of gradients over 0.3 × 10²¹ V/m² that passed our other checks, our DFT code's and VASP's sizes differed by over a quarter at 17 of 48 sites of Ni and 12 of 44 of Ir, against 4% of all others."], "caution": "Some of these results are doubtful; see the notes after them.", "structure": {"cell": {"a": 7.229, "c": 3.367}, "sites": [["Sc", "4g", 0.1628, 0.6628, 0], ["Ni", "4h", 0.3782, 0.8782, 0.5], ["Bi", "2b", 0, 0, 0.5]], "relaxed_in": "r²SCAN", "starting_structure": "a calculated one from the Alexandria database"}, "values": {"sites": {"Sc": {"Vzz_1e21_V_per_m2": 3.79, "asymmetry": 0.75, "isotope": "45Sc", "quadrupole_coupling_size_MHz": 20.1, "highest_NQR_line_MHz": 4.06}, "Ni": {"Vzz_1e21_V_per_m2": -5.09, "asymmetry": 0.58, "isotope": "61Ni", "quadrupole_coupling_size_MHz": 19.9, "highest_NQR_line_MHz": 10.5}, "Bi": {"Vzz_1e21_V_per_m2": 22.2, "asymmetry": 0.0, "Vzz_axis": "along c", "isotope": "209Bi", "quadrupole_coupling_size_MHz": 227, "highest_NQR_line_MHz": 37.8}}}, "ground_state": {"method": "r²SCAN", "program": "our DFT code", "energy_above_hull_meV_per_atom": 145, "magnetic_order": "none"}, "notes_on_the_results": {"notes": ["By Löwdin's projections, Bi's p orbital along the axis of Vzz holds 1.12 electrons, and the two across it 1.30 each on average. These counts move charge from anions to cations, so they compare only between sites with like neighbours, and to about 0.03 electron. In our tests an imbalance of under 0.2 electron followed the gradient poorly.", "At Sc and Ni, a coarser mesh of k-points may change the gradient by up to a quarter, or by 0.04 × 10²¹ V/m² where it is small."]}, "run_times": {"this_property": ["Our DFT code, r²SCAN single point with electric field gradients (10 atoms, 2,176 k-points, 800 eV cutoff): 35 s on 16 vCPUs (AMD EPYC).", "Our DFT code, r²SCAN single point with electric field gradients (10 atoms, 1,078 k-points, 800 eV cutoff): 2.1 min on 4 vCPUs (Intel Xeon).", "Our DFT code, r²SCAN single point (10 atoms, 504 k-points): 47 s on 4 vCPUs (Intel Xeon).", "Together these used 21 vCPU-minutes."]}}